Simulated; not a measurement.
{"formula": "CuAlO2", "space_group": "R-3m", "property": "refractive index and optical absorption", "method": {"name": "r²SCAN by independent particles, moved to HSE06's gap, without excitons, local fields, phonons or spin–orbit coupling", "program": "dft", "known_error": "In our tests on 54 crystals with direct gaps over 1.2 eV, it missed the refractive index measured below the gap by 3% on average, while Abbe numbers were about a quarter too high, and absorption near the edge was often only half the measured."}, "notes": ["The onsets share the error of HSE06's gap. In our tests on 80 compounds of Cu or Ag, HSE06 missed the measured gap by 0.35 eV on average, and was usually too narrow.", "Coordinates of k are in the reciprocal axes of the conventional cell.", "The remaining notes are on the crystal's structure and ground state.", "r²SCAN puts Cu's and Ag's filled d levels too high, so such a compound's gap is typically 0.8 to 1.5 eV too narrow, and can close."], "structure": {"cell": {"a": 2.845, "c": 16.943}, "sites": [["Cu", "3a", 0, 0, 0], ["Al", "3b", 0, 0, 0.5], ["O", "6c", 0, 0, 0.1098]], "relaxed_in": "r²SCAN", "starting_structure": "a calculated one from the Materials Project"}, "values": {"refractive_index_at_long_wavelengths": 2.14, "electronic_permittivity": 4.59, "refractive_index_at_589_nm": 2.24, "refractive_index_at_589_nm_by_polarisation": {"across c": 2.36, "along c": 1.99}, "birefringence_at_long_wavelengths": 0.281, "birefringence_at_589_nm": 0.367, "abbe_number": 15, "onset_of_direct_absorption_at_1_per_μm_eV": 3.98, "onset_above_band_gap_eV": 0.49, "onset_of_direct_absorption_at_10_per_μm_eV": 4.0, "direct_absorption_at_589_nm_per_μm": 0, "efficiency_of_an_ideal_solar_cell_0.5_μm_thick_by_direct_absorption_percent": 0.0}, "measured": ["The measured electronic permittivity is 3.6, along c (quoted by Ferrer-Roca et al., Physical Review B, 2024).", "The measured electronic permittivity is 5.1, in the basal plane, from optical interference measurements, on a single crystal (Pellicer-Porres et al., Semiconductor Science and Technology, 2008).", "The exciton's binding lowers it too, and only some calculations include that. It can lie above a calculated one where the gap is indirect or forbidden, or where it is read from a Tauc plot, which depends on the kind of transition that is assumed."], "ground_state": {"method": "r²SCAN", "program": "dft", "energy_above_hull_meV_per_atom": 0, "magnetic_order": "none"}, "notes_on_the_results": {"notes": ["Every transition is moved up by 1.12 eV, which makes the least direct gap 3.98 eV, as in HSE06. The band gap in HSE06 is 3.49 eV, and without phonons nothing is absorbed between the two.", "The transition across r²SCAN's least direct gap, at a point near k = (0.46, 0, 1.02), is allowed: its Kane energy 2|p|²/m is 3.0 eV, as a mean over polarisations (4.5 across c and 0.07 along c).", "The polarisations' onsets lie close together: their spread, from where one reaches 1 per μm to where all do, is 0.06 eV.", "Up to 11 eV, the mean ε₂, smoothed, has peaks of 7.9 at 5.3 eV, 2.3 at 8.0 eV and 1.4 at 9.7 eV."]}, "run_times": {"this_property": ["HSE06 single point with band energies (4 atoms, 256 k-points, bands at 5 k-points): 17 s on 16 vCPUs (Intel Xeon).", "r²SCAN single point with independent-particle optics, 2 runs (4 atoms, 400 k-points): 2 s (1 k-point for the optics, 7 empty bands) and 8 s (11 empty bands) on 4 vCPUs (AMD EPYC).", "Together these used 5.2 vCPU-minutes."]}}